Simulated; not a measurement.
{"formula": "Y2RhIrAl", "space_group": "Imm2", "property": "electric field gradients and quadrupole couplings", "method": {"name": "r²SCAN", "program": "dft", "known_error": "These runs use's own PAW data, which differ from the ground state's."}, "notes": ["The gradients are for atoms at rest. Vzz is the tensor's principal value of largest size. A coupling is the size of eQVzz/h, for the isotope's tabulated quadrupole moment Q (Stone, IAEA, INDC(NDS)-0833, 2021).", "Spin–orbit coupling is left out, which can move the gradients at and beside Ir. In our tests it moved some heavy elements' by next to nothing, and Bi's in Bi₂Se₃ by over half."], "caution": "Some of these results are doubtful; see the notes after them.", "values": {"sites": {"Y": {"Vzz_1e21_V_per_m2": -5.96, "asymmetry": 0.36}, "Rh": {"Vzz_1e21_V_per_m2": -16.4, "asymmetry": 0.63}, "Ir": {"Vzz_1e21_V_per_m2": -35.6, "asymmetry": 0.7, "Vzz_axis": "along c", "isotope": "191Ir", "quadrupole_coupling_size_MHz": 702, "highest_NQR_line_MHz": 379}, "Al": {"Vzz_1e21_V_per_m2": 4.64, "asymmetry": 0.55, "isotope": "27Al", "quadrupole_coupling_size_MHz": 16.4, "highest_NQR_line_MHz": 4.69}}}, "structure": {"cell": {"a": 4.077, "b": 8.465, "c": 5.833}, "sites": [["Y", "4d", 0, 0.3019, 0], ["Rh", "2a", 0, 0, 0.2526], ["Ir", "2a", 0, 0, 0.7408], ["Al", "2b", 0, 0.5, 0.4956]], "relaxed_in": "r²SCAN", "starting_structure": "a calculated one from the Open Quantum Materials Database"}, "ground_state": {"method": "r²SCAN", "program": "dft", "energy_above_hull_meV_per_atom": 0, "magnetic_order": "none"}, "notes_on_the_results": {"notes": ["By Löwdin's projections in the DFT code, Ir's d orbitals hold 8.18 electrons, and dxy + dx²−y² − (dxz + dyz)/2 − dz² is +0.08, with z along the axis of Vzz. These counts move charge from anions to cations, so they compare only between sites with like neighbours, and to about 0.03 electron. A positive imbalance makes Vzz more positive, but uneven p orbitals, which aren't counted, often outweigh it.", "The gradient at Ir is less sure than the known error says.", "At Y, Rh and Al, a coarser mesh of k-points may change the gradient by up to a quarter, or by 0.04 × 10²¹ V/m² where it is small."]}, "run_times": {"this_property": ["r²SCAN single point with electric field gradients (5 atoms, 4,000 k-points): 97 s on 4 vCPUs (Intel Xeon).", "r²SCAN single point with electric field gradients on a coarser k-mesh as a check (5 atoms, 1,944 k-points): 44 s on 4 vCPUs (Intel Xeon).", "r²SCAN single point (5 atoms, 864 k-points): 25 s on 4 vCPUs (AMD EPYC).", "Together these used 11 vCPU-minutes."]}}